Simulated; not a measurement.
{"formula": "LaScIrO6", "space_group": "P-31c", "property": "phonon spectrum", "method": {"name": "harmonic phonons by finite displacements in r²SCAN", "program": "Our DFT code for the forces and phonopy 4.13 for the interpolation, with our own scripts for the force constants and sums", "known_error": "In our tests of r²SCAN, 11 of 136 crystals with a measured structure had an imaginary mode, and in 7 crystals whose lowest mode was at 20i to 73i cm⁻¹, VASP's lay within 9 cm⁻¹ of it."}, "notes": ["The force constants are from frozen waves at 6 distinct wavevectors, on a superlattice that is at least 10 Å across.", "Its magnetic state has less symmetry than its space group, as has any distortion that comes with it, which can split modes, and where it makes two kinds of one named point, the softer is listed.", "The LO–TO splitting is from Born charges and ε∞ found by perturbation theory in our DFT code with PBEsol+U, on the crystal as relaxed in PBEsol+U, with a U of 2.5 eV on Ir, so the longitudinal modes and the highest frequency are less sure than the rest.", "The zone's boundary is listed only where a wave doubles the cell.", "The dispersion's lines are in the reciprocal axes of the conventional cell, and run from Γ up to the wave that doubles the primitive cell. A point with * is interpolated, which is least sure for the lowest branches, and can make a real mode imaginary. At ζ = 0 the longitudinal modes have their shift for that direction. The moments make some equivalent directions unlike. Each line is only one of those, and its indices don't say which.", "A negative frequency is an imaginary one.", "The values leave out spin–orbit coupling.", "The remaining notes are on the crystal's structure and ground state.", "With spin–orbit coupling a gap in r²SCAN is usually too narrow, so it needn't be nearer the real one than the gap without.", "The magnetic orders were compared without spin–orbit coupling, which is strong on Ir, and can change which is lowest.", "r²SCAN can choose the wrong magnetic order, or give one to a crystal that really has none."], "caution": "Some of these results are doubtful; see the notes after them.", "structure": {"cell": {"a": 5.294, "c": 10.319}, "sites": [["La", "2b", 0, 0, 0], ["Sc", "2c", "1/3", "2/3", 0.25], ["Ir", "2d", "2/3", "1/3", 0.25], ["O", "12i", 0.0238, 0.3765, 0.6442]], "relaxed_in": "r²SCAN", "starting_structure": "a calculated one from the Alexandria database"}, "values": {"has_imaginary_modes": true, "most_imaginary_frequency_cm-1": -12, "most_imaginary_at": "M", "highest_frequency_cm-1": 725, "optical_frequencies_at_gamma_cm-1": [78, 78, 91, 91, 97, 99, 116, 116, 153, 161, 172, 175, 178, 205, 207, 239, 273, 280, 281, 289, 289, 290, 303, 303, 308, 308, 321, 401, 402, 416, 417, 436, 442, 444, 444, 446, 448, 543, 544, 559, 562, 563, 563, 563, 571, 572, 586, 587, 707, 712, 725], "frequencies_at_zone_boundary_cm-1": {"M": [-12, 57, 62, 74, 84, 96, 99, 100, 106, 112, 134, 148, 156, 157, 211, 215, 215, 221, 238, 251, 269, 269, 273, 275, 275, 283, 298, 304, 333, 341, 415, 417, 425, 434, 437, 438, 445, 451, 484, 486, 536, 551, 554, 554, 562, 574, 576, 580, 598, 625, 662, 688, 693, 706], "A": [46, 46, 46, 46, 71, 71, 108, 108, 109, 109, 133, 133, 183, 183, 190, 190, 193, 193, 259, 259, 285, 285, 286, 286, 305, 305, 306, 306, 311, 311, 409, 409, 409, 409, 444, 444, 446, 446, 446, 446, 548, 548, 549, 549, 571, 571, 579, 579, 580, 580, 694, 694, 721, 721], "L": [53, 54, 69, 69, 82, 82, 99, 99, 108, 108, 145, 145, 152, 152, 207, 209, 224, 225, 246, 247, 268, 268, 273, 273, 278, 278, 300, 300, 336, 336, 421, 421, 427, 428, 437, 438, 449, 450, 485, 485, 542, 543, 557, 558, 563, 564, 575, 575, 612, 612, 676, 676, 707, 707]}, "dispersion_cm-1": {"(ζ, 0, 0)": {"ζ = 0": [0, 0, 0, 78, 78, 91, 93, 97, 99, 116, 136, 153, 161, 172, 175, 178, 205, 207, 239, 273, 281, 289, 289, 290, 302, 303, 308, 308, 311, 321, 402, 416, 417, 427, 436, 444, 444, 446, 448, 497, 543, 555, 559, 563, 563, 563, 571, 572, 586, 587, 647, 707, 712, 725], "ζ = 1/4*": [41, 49, 64, 82, 87, 91, 95, 102, 105, 109, 126, 147, 153, 158, 190, 196, 206, 213, 240, 260, 276, 279, 283, 283, 292, 296, 301, 305, 325, 330, 409, 418, 419, 433, 435, 440, 446, 454, 466, 490, 541, 549, 554, 557, 563, 570, 573, 585, 590, 603, 662, 687, 707, 721], "ζ = 1/2": [-12, 58, 61, 74, 85, 96, 99, 101, 106, 112, 134, 148, 155, 156, 212, 213, 216, 220, 238, 252, 266, 268, 273, 275, 276, 282, 298, 304, 332, 340, 417, 418, 425, 435, 438, 438, 446, 452, 484, 486, 534, 551, 554, 554, 561, 574, 576, 579, 598, 624, 662, 687, 704, 710]}, "(ζ, ζ, 0)": {"ζ = 0": [0, 0, 0, 78, 78, 91, 93, 97, 99, 116, 136, 153, 161, 172, 175, 178, 205, 207, 239, 273, 280, 289, 289, 290, 302, 303, 308, 308, 311, 321, 401, 416, 417, 428, 436, 442, 444, 446, 448, 496, 544, 555, 559, 562, 563, 563, 571, 572, 586, 587, 649, 707, 712, 725], "ζ = 1/3*": [66, 67, 70, 72, 89, 90, 100, 106, 117, 117, 118, 122, 176, 176, 187, 197, 230, 231, 236, 237, 268, 270, 278, 279, 281, 293, 294, 294, 334, 340, 416, 416, 427, 432, 435, 440, 448, 448, 481, 481, 547, 548, 550, 559, 560, 560, 570, 571, 632, 632, 659, 674, 704, 707], "ζ = 1/2": [-12, 58, 61, 74, 85, 96, 99, 101, 106, 112, 134, 148, 155, 156, 212, 213, 216, 220, 238, 252, 266, 268, 273, 275, 276, 282, 298, 304, 332, 340, 417, 418, 425, 435, 438, 438, 446, 452, 484, 486, 534, 551, 554, 554, 561, 574, 576, 579, 598, 624, 662, 687, 704, 710]}, "(0, 0, ζ)": {"ζ = 0": [0, 0, 0, 78, 78, 91, 91, 97, 115, 116, 116, 161, 172, 175, 178, 180, 205, 207, 258, 273, 280, 281, 289, 289, 290, 303, 303, 308, 308, 321, 401, 402, 416, 417, 441, 444, 444, 446, 447, 448, 543, 544, 562, 563, 563, 563, 571, 572, 586, 587, 665, 707, 712, 725], "ζ = 1/4*": [24, 24, 40, 66, 66, 91, 99, 99, 114, 114, 121, 149, 179, 180, 181, 183, 201, 203, 258, 265, 281, 282, 288, 289, 299, 304, 304, 307, 308, 318, 403, 404, 414, 415, 442, 444, 445, 446, 447, 447, 544, 545, 555, 555, 571, 571, 572, 572, 584, 585, 676, 705, 715, 724], "ζ = 1/2": [46, 46, 46, 46, 71, 71, 108, 108, 109, 109, 133, 133, 183, 183, 190, 190, 193, 193, 259, 259, 285, 285, 286, 286, 305, 305, 306, 306, 311, 311, 409, 409, 409, 409, 444, 444, 446, 446, 446, 446, 548, 548, 549, 549, 571, 571, 579, 579, 580, 580, 694, 694, 721, 721]}}, "density_of_states": {"bin_width_cm-1": 40, "percent_of_modes": [1, 7, 11, 6, 4, 6, 8, 10, 3, 0, 11, 5, 2, 7, 8, 3, 3, 4, 0], "percent_imaginary": "<0.1"}, "mean_frequency_cm-1": null, "zero_point_energy_meV_per_atom": null, "vibrational_entropy_J_per_K_mol_atoms": null, "isochoric_heat_capacity_J_per_K_mol_atoms": null}, "ground_state": {"method": "r²SCAN", "program": "our DFT code", "energy_above_hull_meV_per_atom": 20, "magnetic_order": "antiferromagnetic", "kind_of_order_is_decided_in_this_method": false}, "notes_on_the_results": {"notes": ["There are imaginary modes at 2 of the 6 wavevectors that were calculated. The lowest calculated mode is 12i cm⁻¹ at M. It has 59% of its kinetic energy on La, 17% on O and 15% on Ir, and moves the atoms mostly perpendicular to c. La moves furthest. So the crystal would probably distort at 0 K, unless zero-point motion prevents it. Heat can make such a structure stable, which harmonic phonons can't show.", "The optical frequencies at Γ are without the shift of the longitudinal modes, which takes none above the highest.", "The sums over the modes don't count as values, since they need every mode to be real. With every imaginary mode taken as a real one of the same size, the sums over the zone give a mean frequency of 344 cm⁻¹, a zero-point energy of 64.0 meV per atom, and at 298 K an entropy of 21.1 and a heat capacity of 19.3 J/(K·mol of atoms). The lowest gap in the spectrum runs from 345 to 401 cm⁻¹.", "The forces are those of its calculated antiferromagnetic order at 0 K.", "The remaining notes are on the crystal's structure and ground state.", "The magnetic order is undecided, since the states that were compared may fill their orbitals differently.", "The ground state's band edges weren't searched for again with spin–orbit coupling, so its gap with that may be too wide.", "Without a U, the gap in r²SCAN of a compound with moments on an open d shell can be several times too narrow."]}, "run_times": {"this_property": ["Our DFT code, r²SCAN single point, 134 runs (spin-polarised): from 28 s (36 atoms, 120 k-points) to 3.5 min (72 atoms, 60 k-points) on 16 vCPUs, summing to 4.0 h.", "Our DFT code, PBEsol+U single point, 3 runs (36 atoms, spin-polarised): from 11 s (24 k-points) to 24 s (96 k-points) on 16 vCPUs (AMD EPYC), summing to 57 s.", "Our DFT code, PBEsol+U relaxation (36 atoms, 54 k-points, spin-polarised, 5 steps): 29 s on 16 vCPUs (AMD EPYC).", "Our DFT code, PBEsol+U single point with band energies, 3 runs (36 atoms, 90 k-points, spin-polarised): from 39 s (bands at 34 k-points) to 86 s (bands at 113 k-points) on 16 vCPUs (AMD EPYC), summing to 2.9 min.", "Our DFT code, PBEsol+U DFPT permittivity and Born charges with their ground state (36 atoms, 90 k-points, further k-points of its own for the field's response, spin-polarised): 3.9 min on 16 vCPUs (AMD EPYC).", "phonopy, phonon spectrum and thermal properties from given force constants (18 atoms): 7 s on 4 vCPUs (AMD EPYC).", "phonopy, phonon density of states from given force constants (18 atoms): 4 s on 4 vCPUs (AMD EPYC).", "phonopy, phonon dispersion from given force constants (18 atoms): 2 s on 4 vCPUs (AMD EPYC).", "Together these used 66 vCPU-hours."]}}